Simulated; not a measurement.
{"material": "amorphous BeSiO₃ on 4H-SiC", "family": "amorphous insulators on GaN and silicon carbide", "design": {"channel": "4H-SiC", "host": "Be", "guest": "Si", "share": 0.5, "nitrogen": 0}, "what": "one periodic stack of amorphous BeSiO₃ and 4H-SiC(0001), with two interfaces", "formula": "Be24C120H24O84Si144", "method": "Quenched from the melt with the learned potential PET-MAD, and partly relaxed in r²SCAN with the channel's inner planes held. The barriers use this stack's line-up, HSE06 edges for the channel, and dielectric-dependent PBE0 edges for the vibrating glass. The channel is two mirrored halves, whose backs are capped with hydrogen and face each other across a gap.", "check_against_measurements": {"summary": "Barriers for holes were compared with 18 photoemission values from three groups, mostly of simple oxides on GaN. A change of insulator within one group's values was 0.63 eV off, against 1.03 eV for predicting no change, but among the metal oxides alone it was hardly better than predicting no change. Barriers for electrons failed the same check (1.6 eV off, no better than no change), and oxynitrides, the interface's own dipole and the other properties are unchecked.", "properties": {"barrier for holes": {"bar": "missed, with an error in a change of 0.63 eV, where 0.5 was allowed and predicting no change gives 1.03", "least_change_taken_as_resolved": "0.65 eV"}}, "failed": {"barrier for electrons": "an error in a change of 1.63 eV, against a bar of 0.50 and 1.60 for predicting no change"}}, "known_limit": "Against 12 measured cases on GaN and SiC, ten of this method's conduction edges were within about 0.8 eV, as often high as low. MgO's was about 3 eV too low, and that of an oxide of Al and Ti 1.5 eV too high. So a change in the barrier for electrons between insulators was no better than predicting none.", "caveats": ["By our own rule, a cell is partly crystallised if its cations' strongest Bragg peak is over half a perfect crystal's. Glassy ones have 0.15 to 0.4 of it, and some lie between.", "The hybrid's gaps of these glasses can miss those of real films by about 2 eV either way. Silica's is 9.9 eV against a measured 8.9 (Afanas'ev and Stesmans, 2000), and MgO's barriers on GaN are 2.3 eV for holes and 0.1 for electrons, against a measured 1.2 and 2.8 (Supardan and colleagues, 2019)."], "against_photoemission": "This very pair wasn't compared. In the check's SiO₂ on 4H-SiC, the insulator's conduction edge over the channel's valence edge is 0.13 eV above one group's measured value, and the barrier for holes is 0.88 eV above one group's measured value. This design may miss by another amount.", "quench_ps": 13.8, "partly_crystallised": false, "strongest_bragg_peak_of_the_cations": 0.286, "barriers_ev": {"electrons": 2.642, "holes": 3.203}, "r2scan_gap_at_one_k_point_ev": 1.955, "largest_force_left_ev_angstrom": 0.073, "structure_from_learned_potential": {"lattice_angstrom": [[9.228, 5.328, 0.0], [-9.228, 5.328, 0.0], [0.0, 0.0, 46.904]], "sites_fractional": [["Si", 0.0026, 0.5081, 0.5857], ["Si", 0.1666, 0.8346, 0.5826], ["Si", 0.0014, 0.9941, 0.5857], ["Si", 0.1708, 0.3396, 0.5855], ["Si", 0.3334, 0.677, 0.5836], ["Si", 0.3326, 0.1657, 0.5847], ["Si", 0.4964, 0.5025, 0.5857], ["Si", 0.6677, 0.834, 0.5843], ["Si", 0.5017, 0.0056, 0.586], ["Si", 0.6727, 0.3371, 0.5847], ["Si", 0.8336, 0.6645, 0.584], ["Si", 0.8392, 0.1692, 0.5851], ["C", 0.1654, 0.6685, 0.5697], ["C", 0.3354, 0.0017, 0.5706], ["C", 0.1654, 0.1676, 0.5722], ["C", 0.334, 0.5063, 0.5711], ["C", 0.5037, 0.8398, 0.5713], ["C", 0.501, 0.3352, 0.5726], ["C", 0.6661, 0.6658, 0.5717], ["C", 0.8369, 0.0005, 0.572], ["C", 0.6695, 0.168, 0.5719], ["C", 0.8351, 0.501, 0.5705], ["C", 0.9986, 0.8315, 0.5699], ["C", 0.0031, 0.3388, 0.5724], ["Si", 0.1658, 0.6664, 0.5302], ["Si", 0.334, 0.0003, 0.5306], ["Si", 0.166, 0.1666, 0.5313], ["Si", 0.3333, 0.5011, 0.5309], ["Si", 0.5007, 0.8348, 0.5308], ["Si", 0.5, 0.3337, 0.5313], ["Si", 0.6662, 0.6661, 0.531], ["Si", 0.8343, 0.0001, 0.5311], ["Si", 0.6669, 0.1665, 0.5311], ["Si", 0.8339, 0.5002, 0.5306], ["Si", 0.9995, 0.833, 0.5303], ["Si", 0.0007, 0.3347, 0.5313], ["C", 0.1667, 0.5, 0.5173], ["C", 0.3333, 0.8333, 0.5173], ["C", 0.1667, 1.0, 0.5173], ["C", 0.3333, 0.3333, 0.5173], ["C", 0.5, 0.6667, 0.5173], ["C", 0.5, 0.1667, 0.5173], ["C", 0.6667, 0.5, 0.5173], ["C", 0.8333, 0.8333, 0.5173], ["C", 0.6667, 1.0, 0.5173], ["C", 0.8333, 0.3333, 0.5173], ["C", 0.0, 0.6667, 0.5173], ["C", 0.0, 0.1667, 0.5173], ["Si", 0.1667, 0.5, 0.4769], ["Si", 0.3333, 0.8333, 0.4769], ["Si", 0.1667, 1.0, 0.4769], ["Si", 0.3333, 0.3333, 0.4769], ["Si", 0.5, 0.6667, 0.4769], ["Si", 0.5, 0.1667, 0.4769], ["Si", 0.6667, 0.5, 0.4769], ["Si", 0.8333, 0.8333, 0.4769], ["Si", 0.6667, 1.0, 0.4769], ["Si", 0.8333, 0.3333, 0.4769], ["Si", 0.0, 0.6667, 0.4769], ["Si", 0.0, 0.1667, 0.4769], ["C", 0.1667, 0.6667, 0.4635], ["C", 0.3333, 0.0, 0.4635], ["C", 0.1667, 0.1667, 0.4635], ["C", 0.3333, 0.5, 0.4635], ["C", 0.5, 0.8333, 0.4635], ["C", 0.5, 0.3333, 0.4635], ["C", 0.6667, 0.6667, 0.4635], ["C", 0.8333, 0.0, 0.4635], ["C", 0.6667, 0.1667, 0.4635], ["C", 0.8333, 0.5, 0.4635], ["C", 0.0, 0.8333, 0.4635], ["C", 0.0, 0.3333, 0.4635], ["Si", 0.1667, 0.6667, 0.4232], ["Si", 0.3333, 0.0, 0.4232], ["Si", 0.1667, 0.1667, 0.4232], ["Si", 0.3333, 0.5, 0.4232], ["Si", 0.5, 0.8333, 0.4232], ["Si", 0.5, 0.3333, 0.4232], ["Si", 0.6667, 0.6667, 0.4232], ["Si", 0.8333, 0.0, 0.4232], ["Si", 0.6667, 0.1667, 0.4232], ["Si", 0.8333, 0.5, 0.4232], ["Si", 0.0, 0.8333, 0.4232], ["Si", 0.0, 0.3333, 0.4232], ["C", 1.0, 0.5, 0.4099], ["C", 0.1667, 0.8333, 0.4099], ["C", 0.0, 0.0, 0.4099], ["C", 0.1667, 0.3333, 0.4099], ["C", 0.3333, 0.6667, 0.4099], ["C", 0.3333, 0.1667, 0.4099], ["C", 0.5, 0.5, 0.4099], ["C", 0.6667, 0.8333, 0.4099], ["C", 0.5, 1.0, 0.4099], ["C", 0.6667, 0.3333, 0.4099], ["C", 0.8333, 0.6667, 0.4099], ["C", 0.8333, 0.1667, 0.4099], ["Si", 1.0, 0.5, 0.3695], ["Si", 0.1667, 0.8333, 0.3695], ["Si", 0.0, 0.0, 0.3695], ["Si", 0.1667, 0.3333, 0.3695], ["Si", 0.3333, 0.6667, 0.3695], ["Si", 0.3333, 0.1667, 0.3695], ["Si", 0.5, 0.5, 0.3695], ["Si", 0.6667, 0.8333, 0.3695], ["Si", 0.5, 1.0, 0.3695], ["Si", 0.6667, 0.3333, 0.3695], ["Si", 0.8333, 0.6667, 0.3695], ["Si", 0.8333, 0.1667, 0.3695], ["C", 0.1667, 0.6667, 0.3561], ["C", 0.3333, 0.0, 0.3561], ["C", 0.1667, 0.1667, 0.3561], ["C", 0.3333, 0.5, 0.3561], ["C", 0.5, 0.8333, 0.3561], ["C", 0.5, 0.3333, 0.3561], ["C", 0.6667, 0.6667, 0.3561], ["C", 0.8333, 0.0, 0.3561], ["C", 0.6667, 0.1667, 0.3561], ["C", 0.8333, 0.5, 0.3561], ["C", 0.0, 0.8333, 0.3561], ["C", 0.0, 0.3333, 0.3561], ["H", 0.1667, 0.6667, 0.3333], ["H", 0.3333, 0.0, 0.3333], ["H", 0.1667, 0.1667, 0.3333], ["H", 0.3333, 0.5, 0.3333], ["H", 0.5, 0.8333, 0.3333], ["H", 0.5, 0.3333, 0.3333], ["H", 0.6667, 0.6667, 0.3333], ["H", 0.8333, 0.0, 0.3333], ["H", 0.6667, 0.1667, 0.3333], ["H", 0.8333, 0.5, 0.3333], ["H", 0.0, 0.8333, 0.3333], ["H", 0.0, 0.3333, 0.3333], ["Si", 0.9964, 0.5062, 0.999], ["Si", 0.1675, 0.8442, 0.0007], ["Si", 0.9972, 0.0039, 0.0002], ["Si", 0.1667, 0.3414, 0.9973], ["Si", 0.3322, 0.6736, 0.9997], ["Si", 0.3361, 0.1709, 0.0007], ["Si", 0.4992, 0.4994, 0.0018], ["Si", 0.6636, 0.8279, 0.0015], ["Si", 0.5002, 0.9984, 1.0], ["Si", 0.6634, 0.3343, 0.002], ["Si", 0.8337, 0.6683, 0.0016], ["Si", 0.8293, 0.1622, 0.9999], ["C", 0.1643, 0.6715, 0.0126], ["C", 0.3366, 0.0046, 0.0138], ["C", 0.167, 0.1721, 0.0118], ["C", 0.3319, 0.5045, 0.0122], ["C", 0.4997, 0.8337, 0.0141], ["C", 0.4983, 0.3342, 0.0157], ["C", 0.6661, 0.6647, 0.0145], ["C", 0.8301, 0.9983, 0.0142], ["C", 0.6658, 0.1666, 0.0128], ["C", 0.8319, 0.5007, 0.0142], ["C", 0.9992, 0.8383, 0.0139], ["C", 0.9979, 0.3361, 0.0112], ["Si", 0.1661, 0.6674, 0.0534], ["Si", 0.3342, 0.0009, 0.0539], ["Si", 0.1668, 0.1682, 0.0531], ["Si", 0.3325, 0.5005, 0.0533], ["Si", 0.4998, 0.8333, 0.054], ["Si", 0.4996, 0.3333, 0.0547], ["Si", 0.6666, 0.6662, 0.0543], ["Si", 0.8327, 0.9995, 0.054], ["Si", 0.6664, 0.1662, 0.0536], ["Si", 0.8333, 0.5, 0.0541], ["Si", 0.9999, 0.8345, 0.054], ["Si", 0.9998, 0.334, 0.0528], ["C", 0.1667, 0.5, 0.067], ["C", 0.3333, 0.8333, 0.067], ["C", 0.1667, 1.0, 0.067], ["C", 0.3333, 0.3333, 0.067], ["C", 0.5, 0.6667, 0.067], ["C", 0.5, 0.1667, 0.067], ["C", 0.6667, 0.5, 0.067], ["C", 0.8333, 0.8333, 0.067], ["C", 0.6667, 1.0, 0.067], ["C", 0.8333, 0.3333, 0.067], ["C", 0.0, 0.6667, 0.067], ["C", 0.0, 0.1667, 0.067], ["Si", 0.1667, 0.5, 0.1074], ["Si", 0.3333, 0.8333, 0.1074], ["Si", 0.1667, 1.0, 0.1074], ["Si", 0.3333, 0.3333, 0.1074], ["Si", 0.5, 0.6667, 0.1074], ["Si", 0.5, 0.1667, 0.1074], ["Si", 0.6667, 0.5, 0.1074], ["Si", 0.8333, 0.8333, 0.1074], ["Si", 0.6667, 1.0, 0.1074], ["Si", 0.8333, 0.3333, 0.1074], ["Si", 0.0, 0.6667, 0.1074], ["Si", 0.0, 0.1667, 0.1074], ["C", 0.1667, 0.6667, 0.1208], ["C", 0.3333, 0.0, 0.1208], ["C", 0.1667, 0.1667, 0.1208], ["C", 0.3333, 0.5, 0.1208], ["C", 0.5, 0.8333, 0.1208], ["C", 0.5, 0.3333, 0.1208], ["C", 0.6667, 0.6667, 0.1208], ["C", 0.8333, 0.0, 0.1208], ["C", 0.6667, 0.1667, 0.1208], ["C", 0.8333, 0.5, 0.1208], ["C", 0.0, 0.8333, 0.1208], ["C", 0.0, 0.3333, 0.1208], ["Si", 0.1667, 0.6667, 0.1611], ["Si", 0.3333, 0.0, 0.1611], ["Si", 0.1667, 0.1667, 0.1611], ["Si", 0.3333, 0.5, 0.1611], ["Si", 0.5, 0.8333, 0.1611], ["Si", 0.5, 0.3333, 0.1611], ["Si", 0.6667, 0.6667, 0.1611], ["Si", 0.8333, 0.0, 0.1611], ["Si", 0.6667, 0.1667, 0.1611], ["Si", 0.8333, 0.5, 0.1611], ["Si", 0.0, 0.8333, 0.1611], ["Si", 0.0, 0.3333, 0.1611], ["C", 1.0, 0.5, 0.1743], ["C", 0.1667, 0.8333, 0.1743], ["C", 0.0, 0.0, 0.1743], ["C", 0.1667, 0.3333, 0.1743], ["C", 0.3333, 0.6667, 0.1743], ["C", 0.3333, 0.1667, 0.1743], ["C", 0.5, 0.5, 0.1743], ["C", 0.6667, 0.8333, 0.1743], ["C", 0.5, 1.0, 0.1743], ["C", 0.6667, 0.3333, 0.1743], ["C", 0.8333, 0.6667, 0.1743], ["C", 0.8333, 0.1667, 0.1743], ["Si", 1.0, 0.5, 0.2147], ["Si", 0.1667, 0.8333, 0.2147], ["Si", 0.0, 0.0, 0.2147], ["Si", 0.1667, 0.3333, 0.2147], ["Si", 0.3333, 0.6667, 0.2147], ["Si", 0.3333, 0.1667, 0.2147], ["Si", 0.5, 0.5, 0.2147], ["Si", 0.6667, 0.8333, 0.2147], ["Si", 0.5, 1.0, 0.2147], ["Si", 0.6667, 0.3333, 0.2147], ["Si", 0.8333, 0.6667, 0.2147], ["Si", 0.8333, 0.1667, 0.2147], ["C", 0.1667, 0.6667, 0.2282], ["C", 0.3333, 0.0, 0.2282], ["C", 0.1667, 0.1667, 0.2282], ["C", 0.3333, 0.5, 0.2282], ["C", 0.5, 0.8333, 0.2282], ["C", 0.5, 0.3333, 0.2282], ["C", 0.6667, 0.6667, 0.2282], ["C", 0.8333, 0.0, 0.2282], ["C", 0.6667, 0.1667, 0.2282], ["C", 0.8333, 0.5, 0.2282], ["C", 0.0, 0.8333, 0.2282], ["C", 0.0, 0.3333, 0.2282], ["H", 0.1667, 0.6667, 0.251], ["H", 0.3333, 0.0, 0.251], ["H", 0.1667, 0.1667, 0.251], ["H", 0.3333, 0.5, 0.251], ["H", 0.5, 0.8333, 0.251], ["H", 0.5, 0.3333, 0.251], ["H", 0.6667, 0.6667, 0.251], ["H", 0.8333, 0.0, 0.251], ["H", 0.6667, 0.1667, 0.251], ["H", 0.8333, 0.5, 0.251], ["H", 0.0, 0.8333, 0.251], ["H", 0.0, 0.3333, 0.251], ["O", 0.3206, 0.7097, 0.6172], ["O", 0.5139, 0.8031, 0.923], ["Si", 0.8949, 0.065, 0.9447], ["Be", 0.1637, 0.6902, 0.632], ["Si", 0.6708, 0.3973, 0.816], ["O", 0.5063, 0.834, 0.661], ["O", 0.3363, 0.7276, 0.7083], ["O", 0.68, 0.875, 0.8008], ["Si", 0.0733, 0.4657, 0.8754], ["O", 0.0565, 0.4327, 0.7192], ["O", 0.6514, 0.6504, 0.9194], ["O", 0.7147, 0.1656, 0.7594], ["Be", 0.2287, 0.1493, 0.8492], ["O", 0.7965, 0.9341, 0.9235], ["Si", 0.6506, 0.6496, 0.6999], ["O", 0.9869, 0.0165, 0.9655], ["O", 0.9941, 0.2723, 0.6695], ["O", 0.3318, 0.6952, 0.9651], ["Si", 0.4837, 0.8025, 0.7269], ["O", 0.5118, 0.9815, 0.7972], ["O", 0.102, 0.1337, 0.8718], ["O", 0.1661, 0.3631, 0.9623], ["O", 0.9888, 0.192, 0.9226], ["O", 0.3422, 0.3198, 0.662], ["O", 0.3428, 0.1784, 0.8723], ["Si", 0.6897, 0.1462, 0.7251], ["O", 0.3088, 0.4432, 0.8159], ["Be", 0.1303, 0.1126, 0.7931], ["O", 0.1787, 0.0238, 0.9177], ["O", 0.0097, 0.9603, 0.6203], ["O", 0.7853, 0.1571, 0.8127], ["Be", 0.6347, 0.4046, 0.7245], ["O", 0.6428, 0.3345, 0.9674], ["O", 0.7924, 0.9937, 0.6628], ["O", 0.8382, 0.6547, 0.6192], ["O", 0.975, 0.7902, 0.666], ["O", 0.7175, 0.1976, 0.6615], ["O", 0.8991, 0.9663, 0.7433], ["Si", 0.228, 0.1603, 0.8962], ["Be", 0.1957, 0.7217, 0.6936], ["O", 0.0733, 0.9431, 0.7152], ["Be", 0.5633, 0.5133, 0.8543], ["O", 0.5621, 0.9779, 0.7216], ["O", 0.5334, 0.4086, 0.8282], ["Be", 0.0163, 0.545, 0.7284], ["O", 0.5998, 0.2521, 0.7977], ["Si", 0.6479, 0.1371, 0.7902], ["O", 0.0455, 0.6621, 0.7052], ["Si", 0.8444, 0.1608, 0.6537], ["O", 0.8443, 0.6688, 0.967], ["Be", 0.9142, 0.6474, 0.6854], ["Si", 0.4137, 0.8364, 0.9438], ["O", 0.8115, 0.4895, 0.6689], ["Si", 0.664, 0.5134, 0.909], ["O", 0.1663, 0.1183, 0.7623], ["Be", 0.3588, 0.695, 0.6734], ["O", 0.9513, 0.0144, 0.7993], ["O", 0.6599, 0.7054, 0.6674], ["Si", 0.0057, 0.2833, 0.7044], ["Be", 0.9338, 0.8004, 0.6359], ["O", 0.6543, 0.8011, 0.9673], ["O", 0.4738, 0.5009, 0.6204], ["Si", 0.8164, 0.0104, 0.8169], ["O", 0.6675, 0.8281, 0.6187], ["Be", 0.821, 0.4857, 0.8659], ["Si", 0.5075, 0.8273, 0.7938], ["Be", 0.9143, 0.8225, 0.7302], ["O", 0.6718, 0.4787, 0.7527], ["Be", 0.0925, 0.9256, 0.6821], ["O", 0.5004, 0.0168, 0.6219], ["O", 0.0076, 0.54, 0.6207], ["Si", 0.1757, 0.8861, 0.9323], ["Be", 0.8402, 0.2735, 0.8393], ["O", 0.3127, 0.8691, 0.9233], ["Be", 0.3442, 0.1754, 0.6532], ["O", 0.9652, 0.2961, 0.8609], ["O", 0.566, 0.4683, 0.701], ["O", 0.0296, 0.7387, 0.9245], ["O", 0.4807, 0.589, 0.8588], ["O", 0.2451, 0.7494, 0.6618], ["Be", 0.364, 0.3402, 0.8162], ["O", 0.3142, 0.14, 0.619], ["O", 0.5256, 0.3627, 0.92], ["Si", 0.9195, 0.6078, 0.9446], ["O", 0.2425, 0.176, 0.8176], ["O", 0.947, 0.5452, 0.757], ["Be", 0.7011, 0.3226, 0.6777], ["O", 0.1278, 0.4559, 0.908], ["O", 0.2604, 0.301, 0.9154], ["O", 0.5239, 0.25, 0.6632], ["O", 0.4979, 0.4777, 0.9672], ["O", 0.1641, 0.8362, 0.6179], ["O", 0.5794, 0.7265, 0.7186], ["Si", 0.3549, 0.5754, 0.8373], ["Be", 0.8869, 0.8991, 0.7726], ["Si", 0.8272, 0.581, 0.7673], ["O", 0.7962, 0.502, 0.9229], ["O", 0.1012, 0.2107, 0.7148], ["O", 0.1739, 0.8819, 0.9671], ["O", 0.8383, 0.0186, 0.8502], ["Be", 0.1772, 0.9876, 0.6316], ["O", 0.6958, 0.3441, 0.6193], ["Be", 0.4907, 0.3653, 0.675], ["O", 0.7917, 0.5462, 0.8023], ["Si", 0.6511, 0.7884, 0.9326], ["Si", 0.5021, 0.3374, 0.9538], ["O", 0.6619, 0.2777, 0.7131], ["Si", 0.6566, 0.841, 0.6527], ["Si", 0.142, 0.3394, 0.9277], ["O", 0.2178, 0.0281, 0.6636], ["O", 0.761, 0.3645, 0.8418], ["O", 0.3307, 0.5484, 0.664], ["O", 0.8117, 0.6939, 0.7103], ["Be", 0.9671, 0.1449, 0.8647], ["O", 0.4615, 0.7728, 0.7616], ["O", 0.837, 0.1667, 0.7128], ["Si", 0.3289, 0.4374, 0.6419], ["O", 0.884, 0.7566, 0.7648], ["O", 0.8566, 0.1709, 0.6194], ["O", 0.1893, 0.3561, 0.6202], ["Be", 0.4043, 0.8527, 0.639], ["O", 0.9871, 0.5276, 0.9641], ["Si", 0.0714, 0.0739, 0.7337], ["Be", 0.5981, 0.1931, 0.6397], ["O", 0.4966, 0.9771, 0.9653], ["O", 0.6907, 0.519, 0.8746], ["O", 0.8197, 0.1327, 0.9654], ["O", 0.9698, 0.5331, 0.8763], ["O", 0.3597, 0.192, 0.9657], ["O", 0.4078, 0.7236, 0.8187], ["Be", 0.8349, 0.5032, 0.6352], ["O", 0.2147, 0.5524, 0.856]]}, "structure_after_r2scan": {"lattice_angstrom": [[9.228, 5.328, 0.0], [-9.228, 5.328, 0.0], [0.0, 0.0, 46.904]], "sites_fractional": [["Si", 0.0021, 0.5055, 0.5851], ["Si", 0.1668, 0.8322, 0.5825], ["Si", 0.0011, 0.9918, 0.5856], ["Si", 0.1707, 0.3372, 0.5852], ["Si", 0.3337, 0.6751, 0.5831], ["Si", 0.3322, 0.1634, 0.5843], ["Si", 0.4964, 0.4999, 0.5852], ["Si", 0.6671, 0.8319, 0.5838], ["Si", 0.5031, 0.005, 0.5843], ["Si", 0.6725, 0.3352, 0.584], ["Si", 0.833, 0.6625, 0.5837], ["Si", 0.8394, 0.1669, 0.5847], ["C", 0.1657, 0.6666, 0.5695], ["C", 0.3351, 0.9999, 0.5702], ["C", 0.1653, 0.1658, 0.5721], ["C", 0.334, 0.5046, 0.571], ["C", 0.5039, 0.8379, 0.5707], ["C", 0.5008, 0.333, 0.5723], ["C", 0.6658, 0.6643, 0.5715], ["C", 0.8364, 0.9982, 0.5719], ["C", 0.671, 0.1675, 0.5713], ["C", 0.8348, 0.4995, 0.5702], ["C", 0.9989, 0.8297, 0.5699], ["C", 0.0031, 0.3366, 0.5722], ["Si", 0.1658, 0.6661, 0.5301], ["Si", 0.3337, 0.9999, 0.5304], ["Si", 0.1657, 0.1661, 0.5313], ["Si", 0.3333, 0.5009, 0.5308], ["Si", 0.5007, 0.8344, 0.5306], ["Si", 0.5, 0.3332, 0.5313], ["Si", 0.6662, 0.6658, 0.5309], ["Si", 0.8343, 0.9996, 0.5311], ["Si", 0.6674, 0.1665, 0.5308], ["Si", 0.8338, 0.5, 0.5304], ["Si", 0.9995, 0.8325, 0.5303], ["Si", 0.0008, 0.3344, 0.5313], ["C", 0.1667, 0.5, 0.5173], ["C", 0.3333, 0.8333, 0.5173], ["C", 0.1667, 1.0, 0.5173], ["C", 0.3333, 0.3333, 0.5173], ["C", 0.5, 0.6667, 0.5173], ["C", 0.5, 0.1667, 0.5173], ["C", 0.6667, 0.5, 0.5173], ["C", 0.8333, 0.8333, 0.5173], ["C", 0.6667, 1.0, 0.5173], ["C", 0.8333, 0.3333, 0.5173], ["C", 0.0, 0.6667, 0.5173], ["C", 0.0, 0.1667, 0.5173], ["Si", 0.1667, 0.5, 0.4769], ["Si", 0.3333, 0.8333, 0.4769], ["Si", 0.1667, 1.0, 0.4769], ["Si", 0.3333, 0.3333, 0.4769], ["Si", 0.5, 0.6667, 0.4769], ["Si", 0.5, 0.1667, 0.4769], ["Si", 0.6667, 0.5, 0.4769], ["Si", 0.8333, 0.8333, 0.4769], ["Si", 0.6667, 1.0, 0.4769], ["Si", 0.8333, 0.3333, 0.4769], ["Si", 0.0, 0.6667, 0.4769], ["Si", 0.0, 0.1667, 0.4769], ["C", 0.1667, 0.6667, 0.4635], ["C", 0.3333, 0.0, 0.4635], ["C", 0.1667, 0.1667, 0.4635], ["C", 0.3333, 0.5, 0.4635], ["C", 0.5, 0.8333, 0.4635], ["C", 0.5, 0.3333, 0.4635], ["C", 0.6667, 0.6667, 0.4635], ["C", 0.8333, 0.0, 0.4635], ["C", 0.6667, 0.1667, 0.4635], ["C", 0.8333, 0.5, 0.4635], ["C", 0.0, 0.8333, 0.4635], ["C", 0.0, 0.3333, 0.4635], ["Si", 0.1667, 0.6667, 0.4232], ["Si", 0.3333, 0.0, 0.4232], ["Si", 0.1667, 0.1667, 0.4232], ["Si", 0.3333, 0.5, 0.4232], ["Si", 0.5, 0.8333, 0.4232], ["Si", 0.5, 0.3333, 0.4232], ["Si", 0.6667, 0.6667, 0.4232], ["Si", 0.8333, 0.0, 0.4232], ["Si", 0.6667, 0.1667, 0.4232], ["Si", 0.8333, 0.5, 0.4232], ["Si", 0.0, 0.8333, 0.4232], ["Si", 0.0, 0.3333, 0.4232], ["C", 1.0, 0.5, 0.4099], ["C", 0.1667, 0.8333, 0.4099], ["C", 0.0, 0.0, 0.4099], ["C", 0.1667, 0.3333, 0.4099], ["C", 0.3333, 0.6667, 0.4099], ["C", 0.3333, 0.1667, 0.4099], ["C", 0.5, 0.5, 0.4099], ["C", 0.6667, 0.8333, 0.4099], ["C", 0.5, 1.0, 0.4099], ["C", 0.6667, 0.3333, 0.4099], ["C", 0.8333, 0.6667, 0.4099], ["C", 0.8333, 0.1667, 0.4099], ["Si", 1.0, 0.5, 0.3695], ["Si", 0.1667, 0.8333, 0.3695], ["Si", 0.0, 0.0, 0.3695], ["Si", 0.1667, 0.3333, 0.3695], ["Si", 0.3333, 0.6667, 0.3695], ["Si", 0.3333, 0.1667, 0.3695], ["Si", 0.5, 0.5, 0.3695], ["Si", 0.6667, 0.8333, 0.3695], ["Si", 0.5, 1.0, 0.3695], ["Si", 0.6667, 0.3333, 0.3695], ["Si", 0.8333, 0.6667, 0.3695], ["Si", 0.8333, 0.1667, 0.3695], ["C", 0.1667, 0.6667, 0.3561], ["C", 0.3333, 0.0, 0.3561], ["C", 0.1667, 0.1667, 0.3561], ["C", 0.3333, 0.5, 0.3561], ["C", 0.5, 0.8333, 0.3561], ["C", 0.5, 0.3333, 0.3561], ["C", 0.6667, 0.6667, 0.3561], ["C", 0.8333, 0.0, 0.3561], ["C", 0.6667, 0.1667, 0.3561], ["C", 0.8333, 0.5, 0.3561], ["C", 0.0, 0.8333, 0.3561], ["C", 0.0, 0.3333, 0.3561], ["H", 0.1667, 0.6667, 0.3333], ["H", 0.3333, 0.0, 0.3333], ["H", 0.1667, 0.1667, 0.3333], ["H", 0.3333, 0.5, 0.3333], ["H", 0.5, 0.8333, 0.3333], ["H", 0.5, 0.3333, 0.3333], ["H", 0.6667, 0.6667, 0.3333], ["H", 0.8333, 0.0, 0.3333], ["H", 0.6667, 0.1667, 0.3333], ["H", 0.8333, 0.5, 0.3333], ["H", 0.0, 0.8333, 0.3333], ["H", 0.0, 0.3333, 0.3333], ["Si", 0.9959, 0.5033, 0.9989], ["Si", 0.1669, 0.8407, 0.0006], ["Si", 0.9965, 0.0012, 0.0], ["Si", 0.1663, 0.3383, 0.9972], ["Si", 0.3316, 0.6709, 0.9997], ["Si", 0.3352, 0.1685, 0.0004], ["Si", 0.499, 0.4979, 0.0014], ["Si", 0.6634, 0.8259, 0.0011], ["Si", 0.4997, 0.9958, 0.9996], ["Si", 0.6631, 0.3322, 0.0016], ["Si", 0.8333, 0.666, 0.0011], ["Si", 0.8292, 0.1603, 0.9995], ["C", 0.1639, 0.669, 0.0126], ["C", 0.336, 0.0023, 0.0134], ["C", 0.1663, 0.1696, 0.0116], ["C", 0.3316, 0.5022, 0.012], ["C", 0.4996, 0.8317, 0.0139], ["C", 0.4979, 0.3324, 0.0153], ["C", 0.6661, 0.6631, 0.0142], ["C", 0.8296, 0.9965, 0.0139], ["C", 0.6655, 0.1647, 0.0125], ["C", 0.8313, 0.4986, 0.014], ["C", 0.9987, 0.8359, 0.0135], ["C", 0.9977, 0.3339, 0.011], ["Si", 0.1659, 0.667, 0.0533], ["Si", 0.3343, 0.0006, 0.0537], ["Si", 0.1667, 0.1677, 0.053], ["Si", 0.3326, 0.5002, 0.0532], ["Si", 0.4999, 0.833, 0.0538], ["Si", 0.4995, 0.333, 0.0545], ["Si", 0.6667, 0.6658, 0.0541], ["Si", 0.8324, 0.9991, 0.0538], ["Si", 0.6663, 0.1658, 0.0534], ["Si", 0.833, 0.4996, 0.0539], ["Si", 0.9997, 0.834, 0.0538], ["Si", 0.9997, 0.3335, 0.0527], ["C", 0.1667, 0.5, 0.067], ["C", 0.3333, 0.8333, 0.067], ["C", 0.1667, 1.0, 0.067], ["C", 0.3333, 0.3333, 0.067], ["C", 0.5, 0.6667, 0.067], ["C", 0.5, 0.1667, 0.067], ["C", 0.6667, 0.5, 0.067], ["C", 0.8333, 0.8333, 0.067], ["C", 0.6667, 1.0, 0.067], ["C", 0.8333, 0.3333, 0.067], ["C", 0.0, 0.6667, 0.067], ["C", 0.0, 0.1667, 0.067], ["Si", 0.1667, 0.5, 0.1074], ["Si", 0.3333, 0.8333, 0.1074], ["Si", 0.1667, 1.0, 0.1074], ["Si", 0.3333, 0.3333, 0.1074], ["Si", 0.5, 0.6667, 0.1074], ["Si", 0.5, 0.1667, 0.1074], ["Si", 0.6667, 0.5, 0.1074], ["Si", 0.8333, 0.8333, 0.1074], ["Si", 0.6667, 1.0, 0.1074], ["Si", 0.8333, 0.3333, 0.1074], ["Si", 0.0, 0.6667, 0.1074], ["Si", 0.0, 0.1667, 0.1074], ["C", 0.1667, 0.6667, 0.1208], ["C", 0.3333, 0.0, 0.1208], ["C", 0.1667, 0.1667, 0.1208], ["C", 0.3333, 0.5, 0.1208], ["C", 0.5, 0.8333, 0.1208], ["C", 0.5, 0.3333, 0.1208], ["C", 0.6667, 0.6667, 0.1208], ["C", 0.8333, 0.0, 0.1208], ["C", 0.6667, 0.1667, 0.1208], ["C", 0.8333, 0.5, 0.1208], ["C", 0.0, 0.8333, 0.1208], ["C", 0.0, 0.3333, 0.1208], ["Si", 0.1667, 0.6667, 0.1611], ["Si", 0.3333, 0.0, 0.1611], ["Si", 0.1667, 0.1667, 0.1611], ["Si", 0.3333, 0.5, 0.1611], ["Si", 0.5, 0.8333, 0.1611], ["Si", 0.5, 0.3333, 0.1611], ["Si", 0.6667, 0.6667, 0.1611], ["Si", 0.8333, 0.0, 0.1611], ["Si", 0.6667, 0.1667, 0.1611], ["Si", 0.8333, 0.5, 0.1611], ["Si", 0.0, 0.8333, 0.1611], ["Si", 0.0, 0.3333, 0.1611], ["C", 1.0, 0.5, 0.1743], ["C", 0.1667, 0.8333, 0.1743], ["C", 0.0, 0.0, 0.1743], ["C", 0.1667, 0.3333, 0.1743], ["C", 0.3333, 0.6667, 0.1743], ["C", 0.3333, 0.1667, 0.1743], ["C", 0.5, 0.5, 0.1743], ["C", 0.6667, 0.8333, 0.1743], ["C", 0.5, 1.0, 0.1743], ["C", 0.6667, 0.3333, 0.1743], ["C", 0.8333, 0.6667, 0.1743], ["C", 0.8333, 0.1667, 0.1743], ["Si", 1.0, 0.5, 0.2147], ["Si", 0.1667, 0.8333, 0.2147], ["Si", 0.0, 0.0, 0.2147], ["Si", 0.1667, 0.3333, 0.2147], ["Si", 0.3333, 0.6667, 0.2147], ["Si", 0.3333, 0.1667, 0.2147], ["Si", 0.5, 0.5, 0.2147], ["Si", 0.6667, 0.8333, 0.2147], ["Si", 0.5, 1.0, 0.2147], ["Si", 0.6667, 0.3333, 0.2147], ["Si", 0.8333, 0.6667, 0.2147], ["Si", 0.8333, 0.1667, 0.2147], ["C", 0.1667, 0.6667, 0.2282], ["C", 0.3333, 0.0, 0.2282], ["C", 0.1667, 0.1667, 0.2282], ["C", 0.3333, 0.5, 0.2282], ["C", 0.5, 0.8333, 0.2282], ["C", 0.5, 0.3333, 0.2282], ["C", 0.6667, 0.6667, 0.2282], ["C", 0.8333, 0.0, 0.2282], ["C", 0.6667, 0.1667, 0.2282], ["C", 0.8333, 0.5, 0.2282], ["C", 0.0, 0.8333, 0.2282], ["C", 0.0, 0.3333, 0.2282], ["H", 0.1667, 0.6667, 0.251], ["H", 0.3333, 0.0, 0.251], ["H", 0.1667, 0.1667, 0.251], ["H", 0.3333, 0.5, 0.251], ["H", 0.5, 0.8333, 0.251], ["H", 0.5, 0.3333, 0.251], ["H", 0.6667, 0.6667, 0.251], ["H", 0.8333, 0.0, 0.251], ["H", 0.6667, 0.1667, 0.251], ["H", 0.8333, 0.5, 0.251], ["H", 0.0, 0.8333, 0.251], ["H", 0.0, 0.3333, 0.251], ["O", 0.3247, 0.7131, 0.6167], ["O", 0.5132, 0.796, 0.9228], ["Si", 0.8942, 0.0605, 0.9446], ["Be", 0.1617, 0.6846, 0.6325], ["Si", 0.6688, 0.3801, 0.8164], ["O", 0.5036, 0.8306, 0.6602], ["O", 0.3323, 0.7156, 0.7084], ["O", 0.6803, 0.8606, 0.8004], ["Si", 0.0728, 0.4518, 0.8748], ["O", 0.0548, 0.4195, 0.719], ["O", 0.6554, 0.6484, 0.918], ["O", 0.7132, 0.1499, 0.7592], ["Be", 0.2281, 0.1325, 0.8492], ["O", 0.7948, 0.9312, 0.9229], ["Si", 0.6492, 0.6414, 0.6992], ["O", 0.9849, 0.0105, 0.9651], ["O", 0.995, 0.2625, 0.6693], ["O", 0.3313, 0.6906, 0.9649], ["Si", 0.4807, 0.7918, 0.7264], ["O", 0.5126, 0.967, 0.7973], ["O", 0.1023, 0.1193, 0.8716], ["O", 0.1671, 0.3567, 0.9619], ["O", 0.9911, 0.1841, 0.922], ["O", 0.3431, 0.313, 0.6613], ["O", 0.3446, 0.169, 0.8722], ["Si", 0.6873, 0.1346, 0.7247], ["O", 0.3068, 0.4236, 0.8153], ["Be", 0.1294, 0.0959, 0.793], ["O", 0.1796, 0.0141, 0.9174], ["O", 0.0098, 0.9557, 0.6202], ["O", 0.7864, 0.1424, 0.8126], ["Be", 0.6321, 0.3943, 0.7242], ["O", 0.6428, 0.3313, 0.967], ["O", 0.7915, 0.9863, 0.6622], ["O", 0.837, 0.6511, 0.6189], ["O", 0.9767, 0.7808, 0.6658], ["O", 0.7195, 0.1924, 0.6608], ["O", 0.8987, 0.9504, 0.743], ["Si", 0.2291, 0.1505, 0.8961], ["Be", 0.1827, 0.6941, 0.6947], ["O", 0.0752, 0.9311, 0.715], ["Be", 0.5606, 0.4951, 0.854], ["O", 0.5592, 0.9672, 0.7205], ["O", 0.5299, 0.3892, 0.8282], ["Be", 0.009, 0.5264, 0.7293], ["O", 0.6013, 0.2378, 0.7973], ["Si", 0.6488, 0.1221, 0.7901], ["O", 0.0348, 0.645, 0.7069], ["Si", 0.8451, 0.1539, 0.6532], ["O", 0.8439, 0.6643, 0.9663], ["Be", 0.9129, 0.6365, 0.6853], ["Si", 0.4147, 0.8311, 0.9438], ["O", 0.8106, 0.4816, 0.6683], ["Si", 0.6656, 0.5085, 0.9086], ["O", 0.1659, 0.1059, 0.7621], ["Be", 0.3516, 0.6882, 0.6721], ["O", 0.9513, 0.9993, 0.7987], ["O", 0.6585, 0.6981, 0.6667], ["Si", 0.0035, 0.2698, 0.7043], ["Be", 0.9343, 0.7946, 0.6359], ["O", 0.6556, 0.7975, 0.9669], ["O", 0.4742, 0.4951, 0.6198], ["Si", 0.8169, 0.9949, 0.8165], ["O", 0.6624, 0.824, 0.6184], ["Be", 0.8186, 0.4694, 0.8661], ["Si", 0.5077, 0.8128, 0.7934], ["Be", 0.9159, 0.8083, 0.7296], ["O", 0.6693, 0.4673, 0.7524], ["Be", 0.0964, 0.9145, 0.6818], ["O", 0.5073, 0.0164, 0.6202], ["O", 0.0067, 0.5365, 0.62], ["Si", 0.1762, 0.8767, 0.9321], ["Be", 0.8396, 0.2579, 0.8394], ["O", 0.3134, 0.8609, 0.9227], ["Be", 0.3446, 0.1681, 0.6525], ["O", 0.9642, 0.2806, 0.8609], ["O", 0.5666, 0.4601, 0.7003], ["O", 0.0306, 0.7298, 0.9239], ["O", 0.4785, 0.5716, 0.8579], ["O", 0.2227, 0.7181, 0.6632], ["Be", 0.362, 0.3208, 0.8161], ["O", 0.3142, 0.1346, 0.6185], ["O", 0.5262, 0.3598, 0.9198], ["Si", 0.919, 0.6016, 0.9445], ["O", 0.2416, 0.1566, 0.8175], ["O", 0.9402, 0.5224, 0.758], ["Be", 0.7026, 0.3158, 0.6775], ["O", 0.1307, 0.4469, 0.9073], ["O", 0.261, 0.2924, 0.9147], ["O", 0.5242, 0.2425, 0.6625], ["O", 0.4991, 0.4762, 0.9666], ["O", 0.1652, 0.8325, 0.6178], ["O", 0.5776, 0.7178, 0.7177], ["Si", 0.3525, 0.5569, 0.8365], ["Be", 0.8884, 0.8832, 0.7723], ["Si", 0.8238, 0.5646, 0.7677], ["O", 0.7979, 0.4968, 0.9222], ["O", 0.0975, 0.1954, 0.7144], ["O", 0.1735, 0.8734, 0.9666], ["O", 0.8406, 0.0035, 0.8498], ["Be", 0.1769, 0.9817, 0.6313], ["O", 0.6968, 0.3403, 0.6187], ["Be", 0.4906, 0.357, 0.6746], ["O", 0.7867, 0.53, 0.8026], ["Si", 0.6518, 0.7837, 0.9323], ["Si", 0.5026, 0.3352, 0.9537], ["O", 0.6615, 0.2677, 0.7129], ["Si", 0.654, 0.834, 0.6525], ["Si", 0.1437, 0.3313, 0.9276], ["O", 0.2195, 0.0208, 0.6633], ["O", 0.7591, 0.3475, 0.842], ["O", 0.3376, 0.5456, 0.6633], ["O", 0.8098, 0.6854, 0.7097], ["Be", 0.9659, 0.1296, 0.8651], ["O", 0.4624, 0.7627, 0.7611], ["O", 0.8342, 0.154, 0.7122], ["Si", 0.3307, 0.4318, 0.6414], ["O", 0.8862, 0.7411, 0.7647], ["O", 0.8583, 0.1664, 0.619], ["O", 0.1905, 0.3527, 0.6199], ["Be", 0.4263, 0.8579, 0.6346], ["O", 0.9856, 0.521, 0.9638], ["Si", 0.0706, 0.0601, 0.7335], ["Be", 0.6022, 0.1913, 0.6389], ["O", 0.4971, 0.9735, 0.9647], ["O", 0.6901, 0.5061, 0.8741], ["O", 0.8209, 0.1313, 0.9648], ["O", 0.9694, 0.5193, 0.8752], ["O", 0.3595, 0.1899, 0.9652], ["O", 0.4067, 0.7038, 0.8174], ["Be", 0.8347, 0.498, 0.6347], ["O", 0.2117, 0.5351, 0.8546]]}, "definitions": "The barrier for holes is the channel's valence edge less the insulator's, and that for electrons is the insulator's conduction edge less the channel's. By our own rule, the glass's valence edge passes over one filled level for every 20 anions, which in oxides usually puts it 0.2 to 0.7 eV under the highest, and with nitrogen can put it further. Its conduction edge passes over up to as many empty levels that are spread over fewer than ten atoms.", "run_times": ["r²SCAN and HSE06 on the channel's crystal (8 atoms): 8 s on 16 vCPUs (Intel Xeon).", "melt, quench and vibrations of the glass with PET-MAD, 6 runs (130 atoms): 3,384 to 3,526 s each on 4 vCPUs (AMD EPYC).", "r²SCAN relaxation of the glass in the DFT code, 6 runs (130 atoms): 120 to 765 s each on 16 vCPUs (AMD EPYC, Intel Xeon).", "levels of the glass in the DFT code, once with HSE06 and twice with dielectric-dependent PBE0, 6 runs (130 atoms): 273 to 659 s each on 16 vCPUs (AMD EPYC, Intel Xeon).", "melt and quench of the insulator on the channel with PET-MAD, 10 runs (300 atoms): 1,298 to 2,126 s each on 16 vCPUs (AMD EPYC).", "r²SCAN relaxation of the stack in the DFT code, 10 runs (396 atoms): 150 to 310 s each on 16 vCPUs (AMD EPYC, Intel Xeon)."]}